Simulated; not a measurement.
{"material": "A free film of tetragonal (P4₂/nmc) Hf0.5Zr0.5O2 with (100) faces, 8 layers of cations thick, at its crystal's own lattice, with 3 × (O replaced by NH) on each face of the cell", "series": ["A free film of tetragonal (P4₂/nmc) Hf0.5Zr0.5O2 with (100) faces, 8 layers of cations thick, at its crystal's own lattice, with both faces ended alike. What changes is the ending.", "A free film of a compound in the phase tetragonal (P4₂/nmc) with (100) faces, 8 layers of cations thick, at its crystal's own lattice, with 3 × (O replaced by NH) on each face of the cell. What changes is the compound.", "A free film of Hf0.5Zr0.5O2 with faces that come from the fluorite cube's {110}, 8 layers of cations thick, at its crystal's own lattice, with 3 × (O replaced by NH) on each face of the cell. What changes is the phase and its face.", "A free film of tetragonal (P4₂/nmc) Hf0.5Zr0.5O2 with (100) faces, 8 layers of cations thick, at its crystal's own lattice, with n × (O replaced by NH) on each face of the cell. What changes is the number n."], "method": "Plane-wave PAW DFT in VASP 6.6.1, with static nuclei and a 600 eV cutoff, on a neutral periodic film of Hf8Zr8O26N6H6 with 14 Å of vacuum and a dipole correction. It was cut from the crystal's r²SCAN+rVV10 structure (indexed on a cell of 3.580, 3.580 and 5.181 Å at 90.0°, 90.0° and 90.0°), with a face of 5.181 × 7.160 Å at 90.0°. Hf and Zr fill alternate planes, which cross the film. Energies are on a 2×1 k-mesh that is shifted off Γ. Levels are on a 2×2 one with Γ, which can miss a band's edge, and so are HSE06's energies, as differences from r²SCAN+rVV10's. One-shot HSE06 is HSE06's energy and levels on r²SCAN+rVV10's orbitals, without self-consistency. There is no vibrational energy, substrate or electrode. The learned potential PET-MAD, with an electrostatic term of ours, relaxed 756 arrangements of a face on 1 cut of the crystal, with the inside held, and then 75 whole films. It also relaxed 12 starts made from the forms that like films take at another thickness or strain, in a smaller cell or in a like compound, or from its own with Hf and Zr exchanged. With steps from PET-MAD, r²SCAN+rVV10 relaxed 8 structures, and this is the lowest that keeps the phase. The others ended +0.13, +0.26, -0.32, -0.42, -0.42, -0.50 and +1.08 eV from it. One that only DFT keeps may have little or no barrier against leaving its phase. No larger cell was searched, and no other phase unless this film or a like one fell into it. Every atom was free, with no symmetry. The other functionals' values are single points on that structure and on its crystal's. By our own marks, a film keeps its phase if at most a twentieth of its middle layers' bonds break, as few are new, and as vectors they lie within 0.3 Å of the crystal's on average, and keep 40% of the differences between their lengths. A bond that moves by over 1.2 Å counts as broken.", "known_errors": ["We have no measured energy for this sort of ending.", "The crystals' ionisation energies in HSE06, one-shot or self-consistent, against 9 from photoemission on oxides and GaN: 7% off on average (our mark is 10%), and 3 are too large in size; the changes between them are 71% off (mark 50%), and 24 of 27 go the right way. This missed our marks.", "A search with twice the effort, from another seed, found a lower form, by over 0.02 J/m², in 3 of 34 films with an ending or moved ions that keep their phase. The largest gain was 0.09 J/m², or 8% of their mean surface energy.", "The records give the forms so found, but a film with no such start may have missed as much.", "With hydrogen on the faces, the levels depend on which of several nearly tied arrangements is lowest. In 33 of our first 94 watered films with several forms, those within 0.1 eV of each other differed by over 0.5 eV in the vacuum's step, and by up to 1.9 eV, or 30% of an ionisation energy.", "In PBEsol, Quantum ESPRESSO's energies for each area differ from VASP's by 1.1% on average, in 82 of our bare films.", "On average over the 306 of our bare Hf0.5Zr0.5O2 films that had both, one-shot HSE06 differs from self-consistent HSE06 by 0.2% in the energy for each area, +0.05 eV (+0.6%) in the ionisation energy and +0.13 eV (+2.4%) in the gap."], "doubts": ["Some of these results are doubtful; see the notes after them."], "thickness_at_the_crystal's_density_nm": 1.43, "r²SCAN+rVV10_phase": "Of the 96 bonds that its middle has as cut, it has broken 2, and it has made 0 new. As vectors they lie 0.26 Å from the crystal's, and have 75% of the differences between their lengths. The coordination there is 6.8. So it keeps its phase. It is only metastable, as another film that was found lies 0.50 eV a cell (31 meV per cation) lower in r²SCAN+rVV10, at the same lattice. Of the 96 bonds that that one's middle has as cut, it has broken 6, and it has made 0 new. As vectors they lie 0.46 Å from the crystal's, and have 29% of the differences between their lengths. The coordination there is 6.5. So it has left its phase, as it was cut. Of the compound's crystals that we calculated, each turned and strained to fit, the nearest to its middle is tetragonal (P4₂/nmc), with the atoms a root-mean-square 0.29 Å off, and the next is polar orthorhombic (Pca2₁), at 0.50 Å. That is no close fit.", "energies": {"about": "The film's energy over that of its crystal and the gases, for the area of its two faces, so it's their mean. The cell takes up 6 NH3 and gives off 6 H2O, as free molecules at 0 K.", "surface_energy_J_per_m2": {"r²SCAN+rVV10": 3.042, "r²SCAN": 2.83, "PBEsol": 2.574, "LDA": 2.844, "one-shot HSE06": 2.603, "HSE06": 2.603, "spread_as_percent_of_the_main_value": 15}, "the_compound's_usual_phase": "monoclinic (P2₁/c)", "the_film's_energy_over_that_phase's_crystal_and_the_gases_meV_per_cation": {"r²SCAN+rVV10": 975.0, "r²SCAN": 932.8, "PBEsol": 851.7, "LDA": 907.5, "one-shot HSE06": 878.9, "HSE06": 877.6}, "its_own_crystal's_part_of_that_meV_per_cation": {"r²SCAN+rVV10": 94.5, "r²SCAN": 113.7, "PBEsol": 106.7, "LDA": 84.5, "one-shot HSE06": 125.5, "HSE06": 124.3}, "coverage": "8.09 × (O replaced by NH) per nm²", "energy_of_the_change_from_the_bare_film_eV": {"for": "each (O replaced by NH)", "r²SCAN+rVV10": 0.881, "r²SCAN": 0.914, "PBEsol": 0.791, "LDA": 0.781, "one-shot HSE06": 0.818, "HSE06": 0.818, "methods_agree_on_the_sign": "yes"}}, "r²SCAN+rVV10_stress": {"about": "The film's stress beyond its crystal's, as the mean of its two faces. It's positive where a face would shrink, and x is along the cell's first axis.", "surface_stress_N_per_m": {"xx": -0.08, "yy": 7.19, "xy": -0.06}}, "levels_eV": {"the_top's_vacuum_over_the_bottom's": {"r²SCAN+rVV10": 0.0, "r²SCAN": 0.0, "PBEsol": 0.0, "LDA": 0.0, "HSE06": 0.0}, "about_the_edges": "Against the vacuum beside each face. The film's own edges are its last filled and first empty levels, wherever in the film they lie. The crystal's edges are those of the bulk, placed by the mean potential at the middle layers' cations, so they leave out surface states and confinement.", "the_film's_own_edges": {"r²SCAN+rVV10": {"top": {"ionisation_energy": 4.74, "electron_affinity": 0.96}, "bottom": {"ionisation_energy": 4.74, "electron_affinity": 0.97}, "gap": 3.77}, "one-shot HSE06": {"top": {"ionisation_energy": 5.34, "electron_affinity": 0.77}, "bottom": {"ionisation_energy": 5.34, "electron_affinity": 0.77}, "gap": 4.57}, "HSE06": {"top": {"ionisation_energy": 5.26, "electron_affinity": 0.86}, "bottom": {"ionisation_energy": 5.26, "electron_affinity": 0.86}, "gap": 4.4}}, "the_crystal's_edges": {"r²SCAN+rVV10": {"top": {"ionisation_energy": 5.49, "electron_affinity": 0.68}, "bottom": {"ionisation_energy": 5.49, "electron_affinity": 0.68}, "gap": 4.81}, "one-shot HSE06": {"top": {"ionisation_energy": 6.19, "electron_affinity": 0.18}, "bottom": {"ionisation_energy": 6.19, "electron_affinity": 0.18}, "gap": 6.01}, "HSE06": {"top": {"ionisation_energy": 6.07, "electron_affinity": 0.15}, "bottom": {"ionisation_energy": 6.07, "electron_affinity": 0.15}, "gap": 5.92}}, "change_in_the_crystal's_ionisation_energy_from_the_bare_film_as_the_faces'_mean": {"r²SCAN+rVV10": -1.74, "one-shot HSE06": -1.74, "HSE06": -1.83, "methods_agree_on_the_sign": "yes"}}, "r²SCAN+rVV10_structure": {"about": "Coordinations are Hoppe's effective ones, with their weighted bond lengths. An anion's charge is Bader's, with its hydrogens'. A face's anions are those down to 1.2 Å under its outer layer of cations.", "space_group_within_0.05_A": "P-1", "its_cut_leaves_two_like_faces": true, "the_crystal": {"coordination": 6.7, "bond_A": 2.15, "bader_charge_e": 2.68, "anions": ["8 O on 4 cations at 2.22 Å, -1.34 e"]}, "layers_of_cations_from_the_top": {"coordination": [5.5, 6.6, 6.9, 6.7, 6.7, 6.9, 6.6, 5.5], "bond_A": [2.147, 2.164, 2.174, 2.15, 2.15, 2.174, 2.164, 2.147], "bader_charge_e": [2.52, 2.61, 2.66, 2.68, 2.68, 2.66, 2.61, 2.52]}, "spacings_between_them_A": [1.524, 1.883, 1.797, 1.785, 1.797, 1.883, 1.524], "their_changes_from_the_crystal's_percent": [-14.9, 5.2, 0.4, -0.3, 0.4, 5.2, -14.9], "each_face's_anions_and_any_foreign_ones_inside": {"top": ["1 NH on 3 cations at 2.25 Å, -1.22 e", "1 NH2 on 2 cations at 2.36 Å, -0.66 e", "2 O on 3 cations at 2.14 Å, -1.34 e"], "bottom": ["1 NH on 3 cations at 2.26 Å, -1.22 e", "1 NH2 on 2 cations at 2.36 Å, -0.66 e", "2 O on 3 cations at 2.14 Å, -1.34 e"], "inside": ["2 N on 4 cations at 2.17 Å, -1.68 e"]}, "cell_A": [[5.181, 0.0, 0.0], [0.0, 7.16, 0.0], [0.0, 0.0, 30.5]], "fractional_positions": {"H": "0.9454 0.5090 0.7698; 0.4594 0.9923 0.7411; 0.6840 0.5122 0.7399; 0.8159 0.2373 0.2601; 0.0405 0.7571 0.2589; 0.5545 0.2405 0.2302", "N": "0.8810 0.5089 0.7381; 0.3165 0.9909 0.7182; 0.7949 0.2787 0.6527; 0.7050 0.4705 0.3473; 0.1834 0.7584 0.2818; 0.6189 0.2406 0.2619", "O": "0.8429 0.9920 0.7070; 0.3184 0.5032 0.7019; 0.7994 0.7152 0.6528; 0.2972 0.2239 0.6449; 0.3002 0.7751 0.6440; 0.2131 0.4973 0.5929; 0.6955 0.9881 0.5928; 0.7178 0.5029 0.5841; 0.1776 0.0035 0.5787; 0.7933 0.2373 0.5309; 0.3025 0.2566 0.5295; 0.2962 0.7437 0.5294; 0.8011 0.7588 0.5285; 0.6988 0.9902 0.4716; 0.2036 0.0054 0.4706; 0.1972 0.4924 0.4705; 0.7065 0.5118 0.4691; 0.3222 0.7455 0.4213; 0.7820 0.2461 0.4159; 0.8043 0.7612 0.4072; 0.2866 0.2519 0.4071; 0.1998 0.9740 0.3560; 0.2027 0.5253 0.3551; 0.7006 0.0341 0.3472; 0.1815 0.2459 0.2982; 0.6571 0.7572 0.2931", "Zr": "0.0641 0.2485 0.7003; 0.5736 0.0039 0.6585; 0.0010 0.7532 0.5861; 0.5025 0.5023 0.5261; 0.9972 0.2466 0.4739; 0.4988 0.9959 0.4139; 0.9264 0.7453 0.3415; 0.4358 0.5007 0.2997", "Hf": "0.0834 0.7498 0.6995; 0.5051 0.4945 0.6414; 0.9965 0.2509 0.5903; 0.4983 0.9986 0.5324; 0.0015 0.7504 0.4676; 0.5033 0.4982 0.4097; 0.9947 0.2547 0.3586; 0.4165 0.9995 0.3005"}}, "notes_on_the_results": {"doubts": ["Any faces with which it leaves its phase are passed over, so its faces needn't be those that it has at other thicknesses.", "The bare film that its change counts from is only metastable, 0.30 J/m² over one that has left the phase, in r²SCAN+rVV10.", "No barrier towards the lower film was calculated, so this one may only rest on a shoulder on the way there."]}, "run_times": ["a crystal's r²SCAN+rVV10 relaxation in VASP, with steps from PET-MAD, 6 runs (12 to 24 atoms): 246 to 776 s each on 16 vCPUs (AMD EPYC, Intel Xeon).", "a search of the faces with the learned potential PET-MAD, 5 runs (48 to 54 atoms): 225 to 532 s each on 16 vCPUs (AMD EPYC, Intel Xeon).", "a film's r²SCAN+rVV10 relaxation in VASP, with steps from PET-MAD, 14 runs (48 to 54 atoms): 468 to 2,118 s each on 16 vCPUs (AMD EPYC, Intel Xeon).", "relaxations with the learned potential PET-MAD, 5 runs (48 to 54 atoms): 56 to 115 s each on 8 vCPUs (AMD EPYC, Intel Xeon).", "a film's single points in VASP, in r²SCAN+rVV10, r²SCAN, PBEsol and the LDA, with Bader's charges by critic2, 2 runs (48 to 54 atoms): 648 to 876 s each on 16 vCPUs (AMD EPYC).", "a film's one-shot HSE06 single point in VASP, after one in r²SCAN+rVV10, 2 runs (48 to 54 atoms): 612 to 784 s each on 16 vCPUs (AMD EPYC).", "a film's HSE06 single point in VASP, after one in r²SCAN+rVV10, 2 runs (48 to 54 atoms): 4,348 to 4,458 s each on 32 vCPUs (AMD EPYC, Intel Xeon).", "a crystal's single points in VASP, in r²SCAN+rVV10, r²SCAN, PBEsol and the LDA, with Bader's charges by critic2 (12 atoms): 167 s on 8 vCPUs (AMD EPYC).", "a crystal's one-shot HSE06 single point in VASP, after one in r²SCAN+rVV10, 3 runs (12 atoms): 121 to 210 s each on 8 vCPUs (AMD EPYC, Intel Xeon).", "a crystal's HSE06 single point in VASP, after one in r²SCAN+rVV10, 3 runs (12 atoms): 929 to 1,375 s each on 32 vCPUs (AMD EPYC).", "a crystal's single points in VASP, in r²SCAN+rVV10, r²SCAN, PBEsol and the LDA, with Bader's charges by critic2, 2 runs (12 atoms): 173 to 322 s each on 16 vCPUs (AMD EPYC).", "a molecule's r²SCAN+rVV10 relaxation in VASP, and its single points in the other functionals, 2 runs (3 to 4 atoms): 344 to 457 s each on 16 vCPUs (AMD EPYC, Intel Xeon)."]}